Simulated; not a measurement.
{"material": "amorphous Ga₂O₃", "defect": "N in place of O", "method": "These results are calculated by density functional theory, in the hybrid HSE06 unless a key names another functional. The film is modelled by 6 periodic cells, with no surface, which were chosen from 8 for a low energy and a wide gap. First the learned potential PET-MAD-S 1.6 quenched them from the melt at about 50 K/ps, with springs to keep hot anions from pairing. r²SCAN then aged each by keeping whichever of over 100 local disturbances lowered it, and r²SCAN+rVV10 relaxed it to zero stress. Plain r²SCAN then relaxed its atoms once more. Each site is a random O atom of a cell. The film only relaxes about the defect, and isn't melted or annealed with it, so an impurity that was there during growth may be bonded otherwise. Our plane-wave PAW DFT code relaxed each charge at fixed volume and spin, first in r²SCAN (500 eV) from distorted starts and from the neighbouring charges' structures, and then in HSE06 (450 eV) from the best of those, at the k-point (¼, ¼, ¼), with Γ too for the band edges. Spin–orbit coupling and zero-point motion are left out. Charged cells have Kumagai and Oba's correction, and vertical levels that of Gake et al., both in our own code, with the film's dielectric constants from perturbation theory in r²SCAN, at Γ in one to three of its cells.", "known_error": "In our tests, mostly on vacancies, H and main-group guests in oxides and nitrides, a site's thermodynamic level in HSE06 moved by 0.05 eV in VASP at the same structures (root mean square), by 0.2 in a cell four times as large, and by 0.2 with 60% more starts, which moved a mean of six sites by 0.1. Most hardly moved, and a few by 1 eV or more. Those starts moved HSE06's vertical levels by 0.4 eV, and formation energies in both HSE06 and r²SCAN by 0.2, apart from two sites in Si₃N₄. Where we compared them, HSE06's gaps of such cells lay from about 1.5 eV under measured ones (SiO₂ and AlN) to about 1 over (Nb₂O₅), so whether a level near an edge is in a real film's gap isn't settled.", "check_against_measurements": "In HSE06, eleven vertical levels in amorphous oxides were 0.9 eV from measured absorption, photoemission and detrapping energies (root mean square), which misses our bar of 0.6, though an absorption also has the attraction that these leave out. The error in a change was 1.2 eV, against 2.1 for predicting none. HSE06's thermodynamic levels in two silicate glasses failed against redox potentials in melts: under 80% of pairs were in order, and changes were worse than predicting none. A melt compensates each charge and these cells don't, and the errors follow the defect's charge, by about 1 eV for each unit.", "definitions": "A level is the Fermi level at which two relaxed charges are equal in energy, whatever barrier lies between them. A vertical level keeps the atoms of its first charge, and has no attraction between electron and hole. Each method's edges are its own highest filled and lowest empty levels of the same cell with nothing added. They can be tail states, and they and the film's own traps can lie on the miscoordinated atoms that a fast quench leaves. U is the level at which a charge gains an electron less that at which it loses one. It is given only at sites where every carrier is on or beside the defect, so its mean needn't be the difference of the mean levels. A carrier counts as spread if under about half of it lies in a sphere of 15 atoms' volume. So small a cell can't hold a shallow, hydrogen-like state. A state with no unpaired electron is spin-restricted. Each method has its own state of each charge, which is the lowest that it found, except that one with a spread carrier has to be 0.7 eV lower to count, and one with a carrier trapped elsewhere 0.5 eV. Charges that weren't tried can be lower, as the film itself can trap further carriers. A bond is any contact within 0.45 Å of the covalent radii's sum that no third atom bridges at over 80°. Formation energies have the Fermi level at the method's own valence edge, and exchange atoms with N₂ molecules and O₂ molecules. They leave out what the glass itself gained, where undoing the defect shows a gain. An atom's spin or share is that in its Voronoi cell.", "charges_tried": ["+1", "0", "−1"], "site": "6 of 6", "place_angstrom": [-0.04, 7.01, 7.15], "bonds_of_the_O_that_was_there_in_r2scan": "Ga at 1.85, Ga at 1.85, Ga at 1.92 Å", "the_host_cells_atoms_by_number_of_bonds_in_r2scan": {"Ga": {"4": 22, "5": 18, "6": 2}, "O": {"2": 3, "3": 56, "4": 4}}, "structure_before_relaxing_made_from_the_r2scan_host": {"lattice_angstrom": [[10.767, -0.296, 0.068], [-0.297, 10.896, -0.041], [0.068, -0.041, 10.843]], "positions_angstrom": {"Ga1": [1.14, 9.29, 4.59], "Ga2": [8.13, 7.17, 9.25], "Ga3": [4.79, 4.86, 0.23], "Ga4": [2.76, 0.01, 2.78], "Ga5": [1.93, 0.48, 8.75], "Ga6": [10.46, 2.01, 8.88], "Ga7": [9.62, 10.47, 2.36], "Ga8": [2.63, 6.65, 9.75], "Ga9": [4.43, 1.13, 6.6], "Ga10": [5.37, 4.27, 3.19], "Ga11": [-0.05, 8.77, 7.74], "Ga12": [5.37, 4.88, 6.39], "Ga13": [1.69, 6.55, 6.71], "Ga14": [8.33, 4.07, 7.97], "Ga15": [5.57, 1.28, 2.25], "Ga16": [6.08, 7.31, 3.98], "Ga17": [6.95, 11.04, 4.67], "Ga18": [4.02, 10.32, 0.0], "Ga19": [9.45, 6.31, 5.85], "Ga20": [8.25, 4.19, 0.0], "Ga21": [6.28, 8.05, 6.69], "Ga22": [5.65, 3.15, 8.64], "Ga23": [2.65, 7.14, 3.75], "Ga24": [8.39, 2.48, 2.87], "Ga25": [3.41, 2.12, 11.18], "Ga26": [9.33, 2.96, 5.45], "Ga27": [10.01, 5.32, 2.82], "Ga28": [4.48, 9.49, 4.92], "Ga29": [5.53, 7.92, 10.11], "Ga30": [7.33, 6.42, 1.52], "Ga31": [8.85, 9.33, 5.57], "Ga32": [0.51, 1.8, 3.92], "Ga33": [7.67, 0.89, 7.79], "Ga34": [1.18, 8.7, 1.13], "Ga35": [2.63, 3.78, 7.97], "Ga36": [0.85, 4.3, 10.81], "Ga37": [6.8, 9.46, 1.71], "Ga38": [7.45, 1.35, 10.71], "Ga39": [3.2, 9.1, 7.88], "Ga40": [9.34, 10.01, 10.29], "Ga41": [2.76, 3.79, 5.13], "Ga42": [2.18, 4.18, 2.38], "O43": [0.66, 10.89, 3.37], "O44": [6.39, 8.95, 4.95], "O45": [4.17, 9.08, 9.45], "O46": [4.62, 4.16, 4.86], "O47": [1.85, 3.05, 0.83], "O48": [8.11, 0.2, 9.44], "O49": [8.92, 5.49, 1.32], "O50": [6.5, -0.11, 2.95], "O51": [2.04, 2.83, 3.69], "O52": [9.03, 2.27, 7.66], "O53": [2.38, 5.37, 3.85], "O54": [0.07, 2.28, 5.57], "O55": [6.5, 7.65, 8.47], "O56": [3.31, 2.58, 6.48], "O57": [5.67, 0.92, 0.41], "O58": [4.03, 4.42, 1.88], "O59": [1.33, 8.23, 2.96], "O60": [5.92, 6.48, 5.75], "O61": [3.74, 1.43, 2.11], "O62": [6.7, 3.9, 7.17], "O63": [8.67, 10.06, 3.92], "O64": [8.17, 10.5, 0.97], "O65": [7.73, 10.59, 6.42], "O66": [5.39, 0.42, 5.21], "O67": [0.04, 0.58, 9.38], "O68": [8.01, 1.86, 4.66], "O69": [8.22, 2.55, 1.02], "O70": [10.43, 9.47, 0.98], "O71": [10.1, 3.4, 10.07], "O72": [6.35, 2.79, 2.83], "O73": [1.39, 9.46, 8.58], "O74": [2.65, 9.86, 1.26], "O75": [4.5, 3.23, 10.19], "O76": [6.45, 5.7, 3.11], "O77": [9.35, 8.56, 9.07], "O78": [8.32, 7.74, 6.36], "O79": [4.35, 6.46, 10.46], "O80": [1.32, 7.36, -0.02], "O81": [1.92, 4.76, 6.51], "O82": [9.19, 4.58, 6.39], "O83": [7.26, 7.95, 2.61], "O84": [0.71, 5.12, 1.68], "O85": [3.22, 0.03, 7.41], "O86": [4.56, 8.86, 6.66], "O87": [2.82, 10.2, 4.4], "O88": [4.4, 4.49, 7.96], "O89": [2.01, 4.9, 9.48], "O90": [1.53, 2.37, 8.52], "O91": [10.02, 1.42, 2.63], "O92": [5.3, 9.14, 0.75], "O93": [4.32, 7.93, 3.7], "O94": [5.84, 1.42, 7.87], "O95": [7.25, 7.6, 0.01], "O96": [9.37, 3.82, 3.69], "O97": [3.19, 0.66, 10.14], "O98": [7.31, 2.98, 9.57], "O99": [10.65, 9.31, 6.05], "O100": [2.78, 7.21, 8.01], "O101": [6.56, 5.01, 0.49], "O102": [8.53, 5.39, 9.23], "O103": [2.04, 7.79, 5.41], "O104": [9.96, 6.56, 4.15], "N105": [-0.04, 7.01, 7.15]}}, "gap_in_hse06_ev": 3.7, "gap_in_r2scan_ev": 2.48, "levels": [{"charges": "+1/0", "above_valence_edge_in_hse06_ev": 1.31, "below_conduction_edge_in_hse06_ev": 2.39, "above_valence_edge_in_r2scan_ev": 0.32}, {"charges": "0/−1", "above_valence_edge_in_hse06_ev": 2.05, "below_conduction_edge_in_hse06_ev": 1.65, "above_valence_edge_in_r2scan_ev": 1.23}], "vertical_levels": [{"from_charge": "0", "to_charge": "−1", "above_valence_edge_in_hse06_ev": 3.33, "below_conduction_edge_in_hse06_ev": 0.37}, {"from_charge": "−1", "to_charge": "0", "above_valence_edge_in_hse06_ev": 0.79, "below_conduction_edge_in_hse06_ev": 2.91}], "u_by_charge_in_hse06_ev": {"0": 0.74}, "states_in_hse06": [{"charge": "+1", "unpaired_electrons": 0, "carriers": "on or beside the defect", "lowest_of_the_charges_tried_at_fermi_levels": "below 1.31 eV", "formation_energy_in_hse06_ev": 3.37, "formation_energy_in_r2scan_ev": 4.28, "correction_included_in_hse06_ev": 0.19, "bonds_of_the_added_N": "O at 1.51, Ga at 1.97, Ga at 2.00, Ga at 2.02 Å", "new_bonds_between_anions": ["O99–N105 at 1.51 Å"], "other_minima": [{"uncorrected_energy_over_this_in_hse06_ev": 0.59, "unpaired_electrons": 2, "carriers": "some trapped elsewhere in the film"}], "unpaired_electrons_tried_in_either_method": [0, 2], "starts": {"HSE06": 2, "r²SCAN": 13}, "largest_force_ev_per_angstrom": 0.026, "relaxed_positions_of_atoms_that_moved_over_0.15_angstrom": {"Ga1": [1.19, 9.09, 4.42], "Ga11": [0.28, 8.28, 8.69], "Ga13": [1.71, 6.66, 6.5], "Ga23": [2.82, 7.07, 3.54], "Ga31": [8.85, 9.19, 5.73], "O59": [1.4, 8.05, 2.74], "O60": [5.75, 6.51, 5.72], "O63": [8.75, 9.99, 4.09], "O73": [1.42, 9.64, 8.56], "O77": [9.35, 8.48, 9.31], "O78": [8.16, 7.61, 6.33], "O80": [1.08, 7.59, -0.51], "O93": [4.41, 7.95, 3.54], "O99": [10.72, 8.61, 6.05], "O100": [2.6, 7.31, 7.97], "O103": [2.25, 7.73, 5.18], "N105": [0.01, 7.63, 6.79]}}, {"charge": "0", "unpaired_electrons": 1, "carriers": "on or beside the defect", "lowest_of_the_charges_tried_at_fermi_levels": "above 1.31 eV and below 2.05 eV", "formation_energy_in_hse06_ev": 4.68, "formation_energy_in_r2scan_ev": 4.6, "bonds_of_the_added_N": "Ga at 1.88, Ga at 1.89, Ga at 1.94 Å", "atoms_with_most_spin": [{"atom": "N105", "spin": 0.89}], "unpaired_electrons_tried_in_either_method": [1], "starts": {"HSE06": 1, "r²SCAN": 15}, "largest_force_ev_per_angstrom": 0.006}, {"charge": "−1", "unpaired_electrons": 0, "lowest_of_the_charges_tried_at_fermi_levels": "above 2.05 eV", "formation_energy_in_hse06_ev": 6.73, "formation_energy_in_r2scan_ev": 5.83, "correction_included_in_hse06_ev": 0.16, "bonds_of_the_added_N": "Ga at 1.83, Ga at 1.83, Ga at 1.86 Å", "unpaired_electrons_tried_in_either_method": [0], "starts": {"HSE06": 1, "r²SCAN": 8}, "largest_force_ev_per_angstrom": 0.038, "relaxed_positions_of_atoms_that_moved_over_0.15_angstrom": {"O82": [9.08, 4.57, 6.27], "N105": [-0.12, 6.93, 7.26]}}]}